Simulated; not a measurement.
{"material": "amorphous Ge₁₁Te₈₉", "family": "selector and phase-change alloys", "design": {"base": "Te", "second": "Ge", "second_percent": 11, "third": null, "third_percent": 0, "fourth": null, "fourth_percent": 0}, "nominal_atomic_percent": {"Ge": 11.0, "Te": 89.0}, "method": "One cell of this glass, which learned potentials quenched from the melt and DFT then relaxed. One cell's values scatter about the glass's. The melts were cooled under a load, which was chosen to bring six trial glasses near their measured densities. So fast a quench leaves more disorder than a real glass has, and the composition may really crystallise or unmix. VASP then calculated the cells in r²SCAN+rVV10 at one k-point, without spin. A cell counts as relaxed if no force is over 0.15 eV/Å. A learned potential proposes how the ions follow a strain or a field, and directions in which it slides are pinned. That can leave one cell's modulus a fifth too high. The moduli are Voigt's averages, an upper bound. Neighbours are counted within 0.4 Å of the sum of their covalent radii but not across four-membered rings, and their means are over the atoms. The mean bond length averages each kind of bond's median. The formation energy is from the elements' crystals and molecules, whose runs had their own cutoff and k-meshes, with no correction. The electrons' responses are plain r²SCAN's. The spectrum is of independent electrons on a finer mesh, with the empty bands raised by HSE06's shift. Tauc's line is fitted where α is 100,000 to 400,000 per cm. The index is at 1550 nm, from that spectrum alone. The index leaves out the defects' absorption, below the Tauc gap or under 0.25 eV in r²SCAN. A nearly gapless cell's index can be a fifth from the others'.", "check_against_measurements": {"summary": "Against measurements on chalcogenide films and glasses, this method's mean error, and its root-mean-square error in a change, were: density 3% low and 4% (32 cases, and 1 with no value); Young's modulus 14% low and 20% (32 cases); index 7% high and 11% (18 cases); dielectric constant κ 4% high and 24% (8 cases, and 2 with no value); Tauc gap 22% low and 29% (27 cases). Over amorphous materials of all sorts, they were 1% high and 2% for 50 bond lengths, and 1% high and 13% for 53 coordination numbers. Between like materials the Tauc gap did no better than predicting no change. There were too few cases to judge dielectric constant κ. No formation energy or thermal conductivity was compared.", "properties": {"density": {"bar": "met", "least_change_taken_as_resolved": "10%"}, "Young's modulus": {"bar": "missed, with an error in a change of 20%, against a bar of 13% and 44% for predicting no change", "least_change_taken_as_resolved": "22%"}, "refractive index": {"bar": "missed, with an error in a change of 11%, against a bar of 3.5% and 22% for predicting no change", "least_change_taken_as_resolved": "13%"}, "mean bond length": {"bar": "missed, with an error in a change of 2.7% among films, against a bar of 2% and 22% for predicting no change", "least_change_taken_as_resolved": "4%"}, "mean coordination number": {"bar": "missed, with an error in a change of 13% (15% among films), against a bar of 10% and 69% for predicting no change", "least_change_taken_as_resolved": "17%"}}, "failed": {"Tauc gap, between like materials": "an error in a change of 29%, against a bar of 9% and 24% for predicting no change"}}, "atoms_in_the_cell": {"Ge": 11, "Te": 89}, "density_g_per_cm3": 5.686, "youngs_modulus_gpa": 19.387, "mean_coordination": 2.48, "mean_bond_length_angstrom": 2.812, "formation_energy_ev_per_atom": 0.105, "refractive_index": 4.962, "bulk_modulus_gpa": 18.928, "shear_modulus_gpa": 7.292, "hse06_gap_between_levels_at_gamma_ev": 0.256, "failures": ["It gave no response to a field. Its gap in r²SCAN is under 0.25 eV, which is too narrow for a finite field."], "structure_from_the_learned_potential": {"cubic_cell_side_angstrom": 15.116, "positions_angstrom": {"Ge": [[5.279, 11.65, 8.165], [13.791, 3.01, 11.902], [2.866, 8.426, 0.021], [14.572, 11.168, 9.252], [0.224, 9.036, 12.308], [9.99, 12.094, 14.93], [0.379, 14.882, 13.759], [3.616, 13.014, 3.657], [1.9, 1.799, 14.028], [6.885, 12.279, 1.907], [6.861, 12.478, 5.401]], "Te": [[0.293, 3.888, 14.131], [12.027, 4.96, 1.058], [8.808, 5.447, 4.168], [1.426, 4.412, 4.312], [14.384, 2.126, 6.436], [11.566, 3.501, 10.174], [0.492, 13.038, 6.07], [1.79, 1.364, 7.436], [2.329, 5.327, 7.949], [11.8, 7.798, 9.709], [10.193, 14.736, 9.197], [0.518, 1.407, 10.286], [8.194, 8.247, 4.521], [12.817, 9.927, 6.093], [10.668, 8.358, 7.164], [13.47, 14.762, 10.161], [3.956, 6.176, 9.893], [9.326, 5.921, 8.662], [7.84, 6.334, 11.021], [13.455, 7.114, 12.443], [3.098, 7.863, 2.503], [1.517, 12.661, 8.642], [14.465, 2.946, 1.5], [11.126, 1.112, 6.887], [12.086, 10.675, 0.555], [7.781, 10.736, 0.024], [13.002, 0.289, 13.012], [0.041, 14.009, 1.138], [7.484, 15.044, 8.486], [6.553, 6.197, 0.168], [3.003, 1.921, 1.295], [8.395, 1.241, 5.985], [13.298, 7.247, 3.579], [0.492, 6.952, 4.98], [6.938, 0.867, 11.446], [11.946, 3.032, 4.515], [5.59, 14.508, 1.613], [4.899, 1.857, 8.147], [9.144, 3.017, 14.105], [7.25, 4.883, 7.02], [10.319, 12.873, 12.472], [6.063, 4.164, 9.599], [4.693, 13.611, 6.554], [12.746, 12.417, 2.77], [5.477, 10.876, 3.639], [4.472, 10.255, 14.224], [9.898, 7.003, 0.883], [5.368, 2.28, 5.381], [14.838, 0.703, 4.063], [13.457, 5.071, 8.542], [10.824, 10.168, 11.067], [7.685, 10.999, 7.465], [6.414, 2.395, 2.378], [7.568, 12.504, 11.547], [7.781, 9.701, 10.99], [1.594, 11.194, 4.413], [9.295, 2.448, 3.324], [10.661, 8.615, 13.677], [6.474, 1.861, 14.123], [12.426, 11.938, 7.999], [5.489, 8.311, 12.407], [1.546, 12.937, 12.521], [12.663, 0.854, 0.923], [5.708, 7.809, 7.066], [2.874, 6.624, 13.273], [3.77, 13.9, 14.137], [4.927, 4.393, 13.848], [10.225, 9.065, 2.764], [14.08, 7.246, 0.778], [9.748, 14.458, 0.808], [13.852, 11.212, 11.781], [6.203, 5.249, 2.798], [9.894, 1.536, 11.776], [2.266, 9.048, 10.316], [2.502, 12.397, 1.131], [2.61, 1.182, 4.541], [0.107, 8.712, 8.61], [15.111, 5.378, 10.844], [2.789, 4.959, 1.844], [4.178, 15.062, 11.126], [3.896, 6.217, 5.719], [10.696, 11.758, 4.537], [3.657, 9.704, 7.488], [11.477, 5.449, 5.923], [0.508, 9.606, 14.936], [4.759, 12.113, 10.681], [11.662, 4.503, 13.357], [8.663, 13.576, 3.383], [3.154, 2.658, 11.874]]}}, "structure_relaxed_by_dft": {"cubic_cell_side_angstrom": 15.254, "positions_angstrom": {"Ge": [[5.3, 11.711, 8.232], [13.628, 2.921, 12.154], [3.285, 8.669, 14.876], [14.906, 11.22, 9.127], [0.26, 9.005, 12.168], [10.264, 12.315, 15.043], [0.37, 15.121, 14.466], [3.6, 13.114, 3.763], [2.085, 1.736, 14.461], [6.878, 12.137, 1.7], [6.698, 12.306, 5.361]], "Te": [[0.357, 3.781, 14.268], [12.328, 5.139, 1.101], [8.963, 5.592, 4.429], [1.112, 5.082, 3.936], [14.339, 2.541, 6.644], [11.3, 3.182, 10.541], [1.016, 13.944, 6.618], [1.253, 2.088, 8.478], [2.376, 5.057, 7.357], [11.776, 7.75, 9.88], [9.897, 14.439, 9.156], [15.243, 0.839, 10.691], [8.221, 8.308, 4.689], [13.035, 9.695, 6.312], [10.73, 8.545, 7.402], [13.118, 14.603, 9.742], [3.678, 5.738, 9.616], [9.034, 6.128, 8.944], [7.587, 6.015, 11.316], [13.798, 6.97, 12.469], [3.71, 7.982, 2.047], [1.867, 12.588, 8.975], [14.368, 3.045, 1.393], [11.149, 0.755, 7.256], [12.358, 11.193, 1.0], [8.394, 10.475, 14.911], [13.13, 0.278, 13.655], [0.252, 14.166, 1.701], [7.3, 15.189, 8.391], [7.135, 5.726, 15.226], [3.024, 2.159, 1.871], [8.608, 1.175, 6.027], [13.696, 8.299, 3.079], [0.794, 7.712, 4.489], [6.978, 0.698, 11.565], [12.304, 3.342, 4.436], [5.77, 14.562, 1.836], [4.638, 1.743, 7.957], [9.146, 3.087, 14.204], [7.276, 4.732, 7.118], [10.635, 12.983, 12.537], [5.834, 3.816, 9.467], [4.794, 13.731, 6.537], [12.557, 12.807, 3.207], [5.267, 10.864, 3.635], [4.871, 10.551, 14.213], [9.956, 7.231, 1.123], [5.554, 2.263, 5.214], [15.034, 0.785, 4.52], [13.063, 4.969, 8.598], [11.043, 10.279, 11.162], [7.733, 11.069, 7.457], [6.751, 2.348, 2.433], [7.785, 12.646, 11.555], [8.166, 9.937, 10.71], [1.28, 11.932, 4.735], [9.679, 2.491, 3.449], [10.471, 8.751, 13.995], [6.524, 1.643, 14.257], [13.015, 12.249, 7.676], [6.039, 8.366, 12.261], [1.534, 13.338, 12.963], [12.128, 0.864, 0.92], [5.729, 7.761, 7.149], [3.512, 6.793, 13.102], [3.846, 14.152, 14.422], [5.118, 4.2, 13.917], [10.22, 9.352, 2.989], [14.313, 7.377, 0.51], [9.559, 14.638, 0.709], [14.094, 11.193, 11.647], [6.338, 5.162, 2.58], [10.012, 1.227, 12.264], [2.194, 8.91, 10.344], [2.485, 12.522, 1.263], [2.66, 1.5, 4.617], [0.108, 8.771, 8.39], [14.98, 5.131, 10.698], [2.933, 5.214, 1.702], [4.186, 15.151, 11.387], [3.992, 6.512, 5.467], [10.478, 11.987, 4.875], [3.734, 9.773, 7.457], [11.614, 5.731, 5.821], [0.808, 9.647, 14.713], [4.978, 12.073, 10.786], [11.631, 4.576, 13.588], [8.341, 13.526, 3.626], [2.857, 2.373, 11.981]]}}, "run_times": ["melt and quench on a learned NEP in LAMMPS, and an anneal on PET-MAD-S 1.6, 6 runs (100 atoms): 949 to 1,029 s each on 4 vCPUs (AMD EPYC).", "r²SCAN+rVV10 relaxation in VASP, 6 runs (100 atoms): 738 to 3,631 s each on 16 vCPUs (AMD EPYC, Intel Xeon).", "a step, with no result, 4 runs: 70 to 111 s each on 16 vCPUs (AMD EPYC, Intel Xeon).", "r²SCAN+rVV10 elastic constants in VASP, 6 runs (100 atoms): 1,123 to 2,410 s each on 16 vCPUs (AMD EPYC, Intel Xeon).", "HSE06 levels in VASP, 4 runs (100 atoms): 155 to 273 s each on 16 vCPUs (AMD EPYC, Intel Xeon).", "r²SCAN optical spectrum in VASP, 4 runs (100 atoms): 601 to 811 s each on 16 vCPUs (AMD EPYC, Intel Xeon)."]}